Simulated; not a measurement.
{"film": "amorphous Hf₂Si₂O₅N₂", "guest": "Ni", "charge": "0", "method": "Plane-wave PAW DFT in our DFT code, at Γ, in fixed periodic cells with one added atom of the guest. Many starts were proposed by a learned potential, and r²SCAN found every structure here, with a cutoff of 330 eV, coarse grids and a held total spin. Energies are single points at those structures, with a free spin and the program's search for lower electronic states, in r²SCAN, r²SCAN+rVV10 and PBEsol at 570 eV, and in HSE06 and DD-PBE0 at 510 eV. (The cutoffs are smooth, and the program's warnings quote their upper ends, 10% higher.) Another method may prefer another site, spin or path than r²SCAN's. DD-PBE0 is PBE0 with 1/ε∞ of exact exchange, here 0.27. A full shell with a wide gap was tested for a magnetic state only in r²SCAN. There is no spin–orbit coupling, and no thermal or zero-point term. A cell's highest filled and lowest empty Kohn–Sham levels are given where they lie at the guest, shifted for its images, which can put them outside the gap.", "cells": "The film is modelled by 6 periodic cells, with no surface, which were chosen from 12 for a low energy, a wide gap and few dangling bonds. First the learned potential PET-MAD-S 1.6 quenched them from the melt at a median rate of about 70 K/ps, with springs to keep hot anions from pairing. r²SCAN, in an earlier build of our DFT code, then aged each by keeping whichever of over 100 local disturbances lowered it, and r²SCAN+rVV10 relaxed it to zero stress. This record uses 2 of them.", "check_against_measurements": "This film and charge haven't been checked. In the method's main check, which it missed, singly charged ions' barriers in SiO₂ and As₂Se₃ were about a quarter too low. Six looser comparisons were from 56% too low to 31% too high, and four disputed or doubtful measurements were missed by factors of 2 to 9.", "known_errors": "Cells' barriers scatter by a median 21% of their mean. A missed chain leaves a barrier too high, and a missed site too low. Searched twice as hard from another seed, 11 barriers under 2.8 eV moved by a mean of 7% (37% at worst). Higher ones are usually too high: 11 moved by a mean of 12% (39% at worst), mostly downwards. The RPA, at r²SCAN's structures, differed from 113 full shells' barriers by a mean of 4%, and VASP's r²SCAN from 14 barriers by 1%. In cells four times as large, 9 barriers at charge +1 moved by a mean of 1.4%, and 3 other saddles weren't found again. Real films have rarer and deeper traps, and other defects, than a few small cells do.", "film_alone": {"atoms_in_a_cell": {"Hf": 20, "N": 20, "O": 50, "Si": 20}, "density_g_per_cm3": 6.31, "r²SCAN_permittivity_at_Γ_as_a_median_of_three_cells": {"static": 11.9, "optical": 3.76}, "gap_at_Γ_eV": {"r²SCAN": 3.48, "r²SCAN+rVV10": 3.44, "PBEsol": 3.03, "HSE06": 4.38, "DD-PBE0": 5.3}}, "definitions": "A cell's barrier is the highest top on the lowest chain of hops found that takes the guest from its lowest site to a site at least 10 Å away, and counts from the lowest site. The search, in r²SCAN, pulled the guest from the low sites in many directions, ran elastic bands between some of them, converged the saddles that mattered, and relaxed to both sides of each. The other methods were run only at the first site and r²SCAN's one or two highest tops, so they can miss their own highest. It's that atom's own barrier, with no field and no other defect. The charge is the whole cell's, and the barrier has no correction for its images. The film's strain energy is that of its atoms as they stand, with the guest taken away, over the untouched film. Its lasting change compares the last site with the first, each emptied and relaxed. Two of the film's atoms count as bonded up to 0.33 Å over their covalent radii's sum, unless both are Si, Ge, B or P and they share two or more N, O or C neighbours. A bond is listed as broken or made only if their distance also changes by over 0.5 Å, and a metal's contacts with metals, Si or Ge aren't listed.", "this_charge's_mean_energy_over_the_stablest_at_mid-gap_eV": {"r²SCAN": 0.0, "HSE06": 0.7}, "mean_barrier_eV": {"r²SCAN": 2.04, "r²SCAN+rVV10": 2.04, "PBEsol": 2.07, "HSE06": 1.99, "DD-PBE0": 1.98}, "methods_spread_percent_of_r²SCAN's": 4, "methods_agree_on_the_cells'_order": false, "rates": {"about": "log₁₀ of the rate a second of such a move, from each method's mean barrier, with an assumed prefactor of 10¹³ a second, no field, and the film and the charge unchanged. An error of 0.2 eV is 1.5 powers of ten at 400 °C.", "100 °C": {"r²SCAN": -14.6, "r²SCAN+rVV10": -14.6, "PBEsol": -15.0, "HSE06": -13.9, "DD-PBE0": -13.7, "r²SCAN's_slowest_and_fastest_cells": [-14.6, -14.6]}, "400 °C": {"r²SCAN": -2.3, "r²SCAN+rVV10": -2.3, "PBEsol": -2.5, "HSE06": -1.9, "DD-PBE0": -1.8, "r²SCAN's_slowest_and_fastest_cells": [-2.3, -2.3]}}, "by_cell": {"cell 1": {"search": "3 paths that a learned potential proposed, 215 pulls and 25 bands met 95 sites and 19 converged saddles, in 7,306 force calls, of which the last 3,939 gained little or nothing.", "barrier_eV": {"r²SCAN": 2.04, "r²SCAN+rVV10": 2.04, "PBEsol": 2.12, "HSE06": 1.94, "DD-PBE0": 1.91}, "r²SCAN": {"lowest_site": {"film's_bonds_changed": "none", "neighbours_Å": "N 1.85, O 1.90, N 2.44, Hf 2.88", "guest's_Bader_charge_e": 0.15, "cell's_moment_μB": 0, "highest_filled_level": {"over_the_film's_valence_edge_eV": 1.23, "share_on_the_guest": 0.8}, "film's_strain_energy_eV": 0.52, "atoms_within_3.6_Å_of_the_guest_xyz": "N 0.56 1.75 -0.24; O 0.06 -1.77 0.68; N -2.42 0.04 -0.28; Hf 0.13 1.26 -2.32; Hf 2.54 0.83 -0.14; Hf -1.93 -1.61 0.99; Hf -2.19 1.49 1.12; N -1.72 -0.05 2.32; Si 0.79 2.56 1.25; O 2.33 0.40 -1.99; O 2.86 -1.03 0.53; O -0.33 -1.90 -2.43; Si -0.42 0.59 3.13; N -0.36 2.15 2.42; O 1.09 -0.25 3.10; Hf 1.70 -2.35 1.59; O -1.52 2.51 -1.62; O 2.20 1.86 1.78"}, "highest_top": {"distance_from_the_lowest_site_Å": 2.6, "film's_bonds_changed_since_then": "none", "neighbours_Å": "O 1.82, O 2.18, N 2.22", "guest's_Bader_charge_e": 0.26, "cell's_moment_μB": 0, "highest_filled_level": {"over_the_film's_valence_edge_eV": 2.24, "share_on_the_guest": 0.84}, "film's_strain_energy_eV": 0.58, "atoms_within_3.6_Å_of_the_guest_xyz": "O 0.15 1.02 1.51; O -0.26 0.65 -2.06; N -2.17 -0.31 -0.34; Hf -1.85 1.06 1.41; Hf 1.83 0.15 1.90; Si -1.88 0.21 -1.91; O 2.03 -1.75 1.26; O 1.03 -1.55 -2.61; Si 0.60 -0.16 -3.22; N 0.65 -3.27 -0.62; O 2.93 1.65 1.00; O -1.80 -0.36 3.01; N -2.34 2.63 0.08; Si -3.19 -1.61 0.10"}, "hops": [{"top_eV": 2.04, "neighbours_at_the_top_Å": "O 1.82, O 2.18, N 2.22", "next_site_eV": 0.96, "neighbours_there_Å": "N 1.88, N 2.00, O 2.46, Hf 2.56", "guest_moves_Å": 4.5, "film's_largest_move_Å": 0.3, "lesser_sites_passed": 2}, {"top_eV": 1.57, "neighbours_at_the_top_Å": "O 1.84, Si 2.19, O 2.37, N 2.41", "next_site_eV": 0.86, "neighbours_there_Å": "O 1.80, O 1.84, Si 2.09, O 2.29", "guest_moves_Å": 2.9, "film's_largest_move_Å": 0.9, "lesser_sites_passed": 2}, {"top_eV": 1.54, "neighbours_at_the_top_Å": "O 1.86, N 1.98, Si 2.11, O 2.12, O 2.43", "next_site_eV": 0.12, "neighbours_there_Å": "N 1.90, N 1.95, Si 2.18, O 2.29, O 2.37, Hf 2.72", "guest_moves_Å": 2.2, "film's_largest_move_Å": 0.8}, {"top_eV": 1.5, "neighbours_at_the_top_Å": "O 1.95, O 2.15, N 2.32, N 2.42, Hf 2.46", "next_site_eV": 1.06, "neighbours_there_Å": "O 1.82, O 1.93, Hf 2.52, N 2.52, Hf 2.64", "guest_moves_Å": 2.0, "film's_largest_move_Å": 0.4}, {"top_eV": 1.77, "neighbours_at_the_top_Å": "O 1.92, O 1.92, O 2.07, Hf 2.57, Hf 2.68", "next_site_eV": 1.19, "neighbours_there_Å": "O 1.81, O 1.82, Hf 2.56", "guest_moves_Å": 1.0, "film's_largest_move_Å": 1.4}, {"top_eV": 1.96, "neighbours_at_the_top_Å": "O 1.93, O 2.14, O 2.21, Hf 2.34", "next_site_eV": 1.64, "neighbours_there_Å": "O 1.89, O 1.95, O 2.07, Hf 2.31", "guest_moves_Å": 1.9, "film's_largest_move_Å": 0.5}], "film's_bonds_changed_at_the_end": {"broken": {"Hf–O": 4}, "made": {"Hf–O": 3, "Hf–N": 1}}, "lasting_change_in_the_film_eV": 0.38}}, "cell 2": {"search": "522 pulls and 25 bands met 121 sites and 40 converged saddles, in 14,452 force calls, of which the last 3,970 gained little or nothing.", "barrier_eV": {"r²SCAN": 2.04, "r²SCAN+rVV10": 2.04, "PBEsol": 2.02, "HSE06": 2.04, "DD-PBE0": 2.05}, "r²SCAN": {"lowest_site": {"film's_bonds_changed": {"broken": {"Hf–O": 3, "Si–O": 1}, "made": {"Hf–O": 1, "Si–O": 1}}, "neighbours_Å": "N 1.92, O 1.95, N 2.25, Hf 2.46, Hf 2.56, Hf 2.77", "guest's_Bader_charge_e": 0.2, "cell's_moment_μB": 0, "highest_filled_level": {"over_the_film's_valence_edge_eV": 1.17, "share_on_the_guest": 0.67}, "lowest_empty_level": {"over_the_film's_valence_edge_eV": 3.32, "share_on_the_guest": 0.27}, "film's_strain_energy_eV": 0.58, "atoms_within_3.6_Å_of_the_guest_xyz": "N 1.29 -1.24 -0.69; O -0.57 1.11 1.50; N -1.37 0.58 -1.69; Hf 0.01 2.15 -1.20; O -1.82 -1.36 1.05; Hf 2.46 0.38 0.59; Hf -0.14 -0.92 -2.61; O 1.69 2.32 0.31; Si 1.57 -2.35 0.66; O -1.33 -2.26 -1.72; N 2.21 -1.32 1.83; Hf -2.90 -1.03 -1.00; O 0.10 -3.15 0.96; Si -0.97 2.67 1.75; Hf -2.23 0.17 2.49; Si 2.68 -1.04 -1.80; Si -1.30 -2.75 1.75; N -0.95 3.40 0.24; O -3.37 0.76 0.88"}, "highest_top": {"distance_from_the_lowest_site_Å": 8.4, "film's_bonds_changed_since_then": {"broken": {"Hf–O": 1}, "made": {"Hf–O": 1}}, "neighbours_Å": "O 1.99, O 2.07, O 2.33, N 2.43, Hf 2.57, Hf 2.83", "guest's_Bader_charge_e": 0.33, "cell's_moment_μB": 0, "highest_filled_level": {"over_the_film's_valence_edge_eV": 2.64, "share_on_the_guest": 0.83}, "film's_strain_energy_eV": 0.34, "atoms_within_3.6_Å_of_the_guest_xyz": "O -0.77 -1.74 0.58; O 0.15 1.04 -1.78; O 1.69 -0.78 1.41; N 1.30 1.93 0.68; O -2.09 1.11 0.89; Hf -1.42 1.98 -0.82; O 1.09 -1.42 -2.12; Si 1.32 0.18 -2.44; O -0.73 -0.27 2.71; Hf 1.00 0.98 2.46; Hf 0.39 -2.89 -0.78; Si -2.23 0.23 2.21; Si 2.70 1.63 -0.29; N 2.78 0.71 -1.76; Hf 0.54 -2.09 2.61; Hf -2.66 -2.37 0.15"}, "hops": [{"top_eV": 1.28, "neighbours_at_the_top_Å": "O 1.88, N 2.11, N 2.20, Hf 2.39, Si 2.43", "next_site_eV": 0.69, "neighbours_there_Å": "O 1.87, N 1.90, Hf 2.48", "guest_moves_Å": 2.0, "film's_largest_move_Å": 0.4}, {"top_eV": 1.65, "neighbours_at_the_top_Å": "N 2.00, O 2.05, Si 2.05, O 2.50, Hf 2.77", "next_site_eV": 0.46, "neighbours_there_Å": "O 1.92, N 1.94, Si 2.12, O 2.40", "guest_moves_Å": 3.8, "film's_largest_move_Å": 0.8, "lesser_sites_passed": 2}, {"top_eV": 1.11, "neighbours_at_the_top_Å": "N 1.87, O 2.14, O 2.22", "next_site_eV": 0.63, "neighbours_there_Å": "N 1.85, O 1.98, Hf 2.73, Hf 2.90", "guest_moves_Å": 1.1, "film's_largest_move_Å": 0.8}, {"top_eV": 2.04, "neighbours_at_the_top_Å": "O 1.99, O 2.07, O 2.33, N 2.43, Hf 2.57, Hf 2.83", "next_site_eV": 1.62, "neighbours_there_Å": "N 1.92, O 2.17, O 2.26, O 2.27, Hf 2.48, Hf 2.52", "guest_moves_Å": 3.0, "film's_largest_move_Å": 0.7, "lesser_sites_passed": 2}, {"top_eV": 2.04, "neighbours_at_the_top_Å": "O 1.85, O 2.16, O 2.23, O 2.30, Hf 2.53, Si 2.88", "next_site_eV": 1.45, "neighbours_there_Å": "O 1.80, O 1.95, N 2.46, Hf 2.51", "guest_moves_Å": 2.3, "film's_largest_move_Å": 0.6, "lesser_sites_passed": 2}, {"top_eV": 1.92, "neighbours_at_the_top_Å": "O 1.84, N 1.93, O 2.34, Si 2.43, Hf 2.53", "next_site_eV": 1.65, "neighbours_there_Å": "O 1.80, N 1.82, Si 2.37, Hf 2.80", "guest_moves_Å": 1.8, "film's_largest_move_Å": 1.1, "lesser_sites_passed": 1}], "film's_bonds_changed_at_the_end": {"broken": {"Hf–O": 4}, "made": {"Hf–O": 3}}, "lasting_change_in_the_film_eV": 0.0}}}, "doubts": ["Some of these results are doubtful; see the notes after them."], "notes_on_the_results": {"doubts": ["At the highest top in cell 1, the state in DD-PBE0 has opposite spins on different atoms, but the structure was found without spin."]}, "run_times": ["further relaxations at one charge, in r²SCAN at the searches' cutoff, in our DFT code, 2 runs (111 atoms): 96 to 132 s each on one H100.", "a stretch of the search for hops, in r²SCAN at the searches' cutoff, in our DFT code, 3 runs (111 atoms): 476 to 2,184 s each on one H100.", "searches for saddles and their ends with a learned potential, and not DFT, 2 runs (111 atoms): 355 to 439 s each on one shared H100.", "saddles from proposed paths, in r²SCAN at the searches' cutoff, in our DFT code (111 atoms): 64 s on one H100.", "bands that could complete a lower chain, in r²SCAN at the searches' cutoff, in our DFT code, 2 runs (111 atoms): 52 to 95 s each on one H100.", "single points in r²SCAN, with the search for lower states, in our DFT code, 7 runs (110 to 111 atoms): 131 to 1,517 s each on 8 vCPUs (AMD EPYC 9755).", "single points in r²SCAN, then r²SCAN+rVV10, then PBEsol, with the search for lower states, in our DFT code, 6 runs (111 atoms): 484 to 786 s each on 8 vCPUs (AMD EPYC 9755).", "single points in HSE06, then DD-PBE0, with the search for lower states, in our DFT code, 6 runs (111 atoms): 47 to 89 s each on one H100.", "relaxations of the film with the guest taken out, in r²SCAN at the searches' cutoff, in our DFT code, 2 runs (110 atoms): 209 to 416 s each on 4 vCPUs (AMD EPYC 9755)."]}